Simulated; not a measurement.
{"formula": "NiSi", "space_group": "Pnma", "property": "relaxed structure and ground state", "method": {"name": "revPBE", "program": "dft", "in_general": "The crystal is relaxed with density functional theory in a plane-wave PAW code, using revPBE, a GGA functional, with spin. DFT starts from a learned potential's guess (PET-MAD or PET-OMat) where that lies near the starting structure, and from the starting structure too where the guess goes far. A few collinear magnetic orders are tried wherever a moment survives, and the relaxation keeps the starting symmetry unless such an order lowers it. All this is at 0 K, for perfectly ordered crystals, without zero-point energy, spin–orbit coupling, a Hubbard U or long-range dispersion forces."}, "structure": {"cell": {"a": 5.204, "b": 3.375, "c": 5.651}, "sites": [["Ni", "4c", 0.0079, 0.25, 0.1885], ["Si", "4c", 0.179, 0.25, 0.5831]], "relaxed_in": "revPBE", "starting_structure": "a measured one from the Crystallography Open Database", "before_relaxation": {"space_group": "Pnma", "cell": {"a": 5.173, "b": 3.338, "c": 5.605}, "sites": [["Ni", "4c", 0.0078, 0.25, 0.1875], ["Si", "4c", 0.1787, 0.25, 0.5825]]}}, "values": {"volume_Å3_per_atom": 12.41, "density_g_per_cm3": 5.81, "formation_energy_eV_per_atom": -0.475, "band_gap_eV": 0.0, "magnetic_order": "none"}, "measured": ["Measured at an unlisted temperature: a = 5.173 Å, b = 3.338 Å and c = 5.605 Å (Lord et al., Journal of Applied Crystallography, 2015; COD 2300558). The relaxed volume is 2.5% larger. In the measured cell, the relaxed fractional coordinates put every atom within 0.01 Å of its measured place."], "notes_on_the_results": {"notes": ["Relaxed NiSi: space group Pnma, 8 atoms in the primitive cell, 12.41 Å³ per atom, 5.81 g/cm³", "Neighbours: Ni has 6 Si at 2.30 to 2.42 Å and 4 Ni (2 at 2.69 and 2 at 2.72 Å). Si has 6 Ni at 2.30 to 2.42 Å and 2 Si at 2.68 Å.", "Formation energy: −0.475 eV per atom, from ferromagnetic fcc Ni (space group Fm-3m) and Si (space group Fd-3m).", "Magnetism: no moments. No lower state came from starting with parallel spins.", "Band gap (revPBE): none, so it is a metal. Its electrons could fill whole bands, but these overlap the next by at least 1.93 eV. The density of states at the Fermi level, averaged over about 0.1 eV, is 0.28 per eV per atom."]}, "run_times": {"this_calculation": ["revPBE single point, 5 runs (8 atoms): from 2 s (320 k-points, light settings) to 16 s (320 k-points, spin-polarised, light settings) on 4 vCPUs, summing to 41 s.", "revPBE relaxation (8 atoms, 400 k-points, 11 steps): 85 s on 4 vCPUs (Intel Xeon).", "revPBE relaxation (8 atoms, 924 k-points, 5 steps): 33 s on 16 vCPUs (Intel Xeon).", "revPBE single point with band energies (8 atoms, 450 k-points, bands at 360 k-points): 22 s on 4 vCPUs (Intel Xeon).", "Together these used 19 vCPU-minutes."]}}